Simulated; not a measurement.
{"formula": "Y2(CN2)3", "space_group": "C2/m", "property": "point defect", "of": {"defect": "La on Y's site"}, "method": {"name": "r²SCAN supercell at one k-point, searched from several starting structures in PBEsol, corrected for its size, and set against HSE06's band edges", "program": "VASP 6.6.1, with our DFT code for the band edges and the permittivity, and pydefect 0.10.1 for the correction", "known_error": "This sort of defect wasn't checked systematically, but donors' levels deeper than 0.1 eV were 0.4 eV from measured ones on average, and anion vacancies' 0.6 eV; formation energies were 0.5 eV off for Schottky and Frenkel pairs, nearly all in halides, and a like calculation of neutral oxygen vacancies was 0.8 eV off."}, "notes": ["Charges from +2 to −2 were calculated, in a supercell of 66 atoms whose images lie 10.1 Å apart. There, at one mean-value k-point, away from Γ, VASP relaxed twelve defect structures with PBEsol, and then, with r²SCAN, the best at each charge that the defect held. A relaxation stops, often at its first step in the second functional, once it is predicted to gain under 4 meV more in the first or 8 meV in the second, and that gain is counted. One that runs out of steps may have up to 50 meV left. The size correction (after Kumagai and Oba) uses a static permittivity of 7.9 to 15.9 by axis.", "Where La has a partly filled d or f shell, its levels are less sure, since r²SCAN misplaces such a shell.", "An electron that might trap itself beside it wasn't sought. Only the nearest neighbours are listed, so longer bonds may be left out. HSE06 often makes so wide a gap too narrow, by a few tenths of an eV or, in the widest, by over 2 eV, so levels may lie further from one edge or both than is given, and one just inside the true gap may be missed. The edges' error also passes into the formation energies of charged states, and of those with a shallow or localised carrier.", "The remaining notes are on the crystal's structure and ground state.", "The gap in r²SCAN is typically 20 to 30% too narrow, by our tests."], "caution": "Some of these results are doubtful; see the notes after them.", "values": {"host_band_gap_eV": 3.57, "stable_charges": [0], "transition_levels": [], "formation_energy_with_fermi_level_at_valence_band_top_eV": {"0": 0.19}, "formation_energy_with_fermi_level_in_mid_gap_eV": 0.19, "growth_for_these_energies": {"chemical_potentials_from_elements_at_0_K_eV": {"La": -3.24, "Y": -3.31}, "in_equilibrium_with": ["elemental C", "solid YN from the Materials Project", "solid La₂(CN₂)₃ (structure by analogy)"]}}, "structure": {"cell": {"a": 14.299, "b": 3.779, "c": 5.22, "beta": 95.95}, "sites": [["Y", "4i", 0.1342, 0, 0.5704], ["C", "2a", 0, 0, 0], ["C", "4i", 0.3284, 0, 0.9057], ["N", "4i", 0.0118, 0, 0.2354], ["N", "4i", 0.31, 0, 0.6682], ["N", "4i", 0.3434, 0, 0.1377]], "relaxed_in": "r²SCAN", "starting_structure": "a calculated one from the Materials Cloud three-dimensional crystals database, as copied in the data set Massive Atomic Diversity"}, "ground_state": {"method": "r²SCAN", "program": "our DFT code", "energy_above_hull_meV_per_atom": 0, "magnetic_order": "none"}, "notes_on_the_results": {"notes": ["Aligned by the mean electrostatic potential, HSE06's valence-band top lies 0.47 eV below r²SCAN's, and its conduction-band bottom 0.31 eV above r²SCAN's, whose gap is 2.79 eV with the supercell's settings. Unless it is said below, a deep level stays put while those edges move, so its depth changes by that edge's shift.", "At a charge of 0, it has 7 N at 2.43 to 2.62 Å, where Y had 7 N at 2.34 to 2.51 Å. At a charge of +1 the defect has the localised hole. 32% of its orbital is on one N, with 47% in all on three more N, up to 5.2 Å away. The first N's bond to C, of 1.23 Å, hardly changes, and its 2 bonds to Y, of 2.34 to 2.42 Å, lengthen by 0.09 Å.", "By these energies the crystal can't form from N₂ at 1000 K and 1 bar (−1.03 eV for N), so the growth that needs the least of that gas is taken, whether or not it is the best.", "The following capture's numbers are only for information, and aren't settled, since the energy of one of its two charges isn't. At a charge of +1 the defect can capture an electron from the conduction-band bottom, which frees 3.19 eV. The atoms then move, by 1.8 amu^½ Å in mass-weighted distance, and give 0.54 eV to phonons, so the emission peaks at 2.65 eV. Of that relaxation, 0.28 eV is the correction for the cell's size, mostly for the ions' polarisation beyond it. The motion and its forces are only those within the cell. By the forces that set off that motion, the phonons' mean energy is 48 meV, and so the Huang–Rhys factor is 11. That makes the band 0.38 eV wide at half its height in the cold, and 0.44 eV at 300 K. The two states' parabolas cross 3.2 eV up, which is the classical barrier to capture without light. Any error in HSE06's gap passes into these energies.", "A hole traps itself beside it by 0.38 eV, and in the perfect crystal by 0.38 eV, so the defect hardly binds it, and the energy and levels at a charge of +1 aren't counted.", "These numbers aren't settled, and are only for information. With the Fermi level at the valence-band top, the formation energy came out at −0.18 eV at a charge of +1. A localised carrier's energy is from an orbital of the distorted cell without it, and moves with its band edge from r²SCAN to HSE06. Counted from the valence-band top, the runs put the level (+1/0) at 0.38 eV."]}, "run_times": {"this_property": ["Our DFT code, r²SCAN single point (11 atoms, 72 k-points): 6 s on 4 vCPUs (Intel Xeon).", "Our DFT code, HSE06 single point with band energies (11 atoms, 72 k-points, bands at 3 k-points): 37 s on 16 vCPUs (AMD EPYC).", "Our DFT code, r²SCAN single point with band energies (11 atoms, 162 k-points, bands at 4 k-points): 8 s on 4 vCPUs (AMD EPYC).", "Our DFT code, r²SCAN DFPT Γ-point phonons, permittivity and Born charges with their ground state (11 atoms, 135 k-points, further k-points of its own for the field's response): 19 s on 16 vCPUs (AMD EPYC).", "pydefect, finite-size charge corrections, 15 runs: 2 to 3 s each on 4 vCPUs (Intel Xeon), summing to 34 s.", "Its runs, timed or not, include those on the perfect crystal, and any on an element, but not those behind its hull of competing phases."]}}